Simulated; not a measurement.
{"formula": "Ag2Pb3Se4", "space_group": "C2/m", "property": "relaxed structure and formation energy", "method": {"name": "r²SCAN+rVV10", "program": "dft"}, "notes": ["A learned potential took the relaxation's first steps, and DFT finished it. No distortion of lower symmetry was looked for, except any that an order of spins or orbitals brings, so the crystal may be unstable against one.", "The values with spin–orbit coupling rest on a further run, with no atom moved. All the others leave it out. In our tests on four compounds of Pb, formation energies lay 0.12 eV per atom below measured enthalpies on average without the coupling, and 0.03 below with it.", "The hull is built from a list of measured and predicted phases of these elements, in the same method. Most of those were relaxed by a learned potential and then loosely by DFT, which in a few left the potential's cell as it was.", "In our tests the cohesive energies of 22 transition metals missed by 0.4 eV per atom on average, and a compound carries its elements' errors in proportion.", "Without spin–orbit coupling, which lowers free atoms of Tl, Pb, Bi and Po, the cohesive energy is too high.", "A label such as Pb1 counts that element's sites, in the structure's order.", "The formation energy is relative to fcc Ag, fcc Pb and trigonal Se.", "Our list of phases has no other structure of this formula, so none was compared.", "r²SCAN+rVV10 puts Cu's and Ag's filled d levels too high, so such a compound's gap is typically 0.6 to 1.1 eV too narrow, and can close.", "With spin–orbit coupling a gap in r²SCAN+rVV10 is usually too narrow, so it needn't be nearer the real one than the gap without."], "values": {"formation_energy_eV_per_atom": -0.454, "energy_above_hull_meV_per_atom": 33, "cohesive_energy_eV_per_atom": 3.39, "band_gap_eV": 0.82, "gap_is_direct": false, "least_direct_gap_eV": 0.87, "density_g_per_cm3": 8.35, "volume_Å3_per_atom": 25.48, "magnetic_order": "none", "formation_energy_with_spin_orbit_eV_per_atom": -0.384, "band_gap_with_spin_orbit_eV": 0.59, "least_direct_gap_with_spin_orbit_eV": 0.65, "dimensions_of_bonding": 3, "is_polar": false, "nearest_neighbours_Å": {"Ag–Se": 2.7, "Pb–Se": 2.92}, "neighbours": {"Ag": "4 Se (2 at 2.70, 1 at 2.74 and 1 at 2.80 Å), 2 Ag at 2.85 Å and 2 Pb at 3.60 Å [AgSe₄ tetrahedron, angles 94 to 118°]", "Pb1": "6 Se (4 at 3.07 and 2 at 3.08 Å) and 4 Ag at 3.60 Å [PbSe₆ octahedron, angles 87 to 93°]", "Pb2": "5 Se (1 at 2.92, 2 at 3.04 and 2 at 3.15 Å) and 1 Pb at 3.68 Å [2 more Se at 3.65 Å]", "Se1": "3 Ag (2 at 2.70 and 1 at 2.80 Å) and 3 Pb (1 at 3.08 and 2 at 3.15 Å)", "Se2": "1 Ag at 2.74 Å and 5 Pb (1 at 2.92, 2 at 3.04 and 2 at 3.07 Å)"}, "lowest_mixture_of_other_formulas": [{"formula": "PbSe", "space_group": "Fm-3m", "share_of_atoms": 0.667, "formation_energy_eV_per_atom": -0.669, "structure_is_from": "the Materials Project"}, {"formula": "Ag2Se", "space_group": "P2_12_12_1", "share_of_atoms": 0.333, "formation_energy_eV_per_atom": -0.125, "structure_is_from": "the Materials Project"}], "energy_above_that_mixture_meV_per_atom": 33}, "structure": {"cell": {"a": 14.188, "b": 4.295, "c": 9.437, "beta": 127.1}, "sites": [["Ag", "4i", 0.3159, 0, 0.6201], ["Pb", "2a", 0, 0, 0], ["Pb", "4i", 0.3722, 0, 0.2636], ["Se", "4i", 0.0687, 0, 0.3786], ["Se", "4i", 0.3174, 0, 0.9118]], "relaxed_in": "r²SCAN+rVV10", "before_relaxation": {"source": "a calculated one from the Alexandria database", "space_group": "C2/m", "cell": {"a": 14.375, "b": 4.345, "c": 9.604, "beta": 127.22}, "sites": [["Ag", "4i", 0.3174, 0, 0.6226], ["Pb", "2a", 0, 0, 0], ["Pb", "4i", 0.3731, 0, 0.2601], ["Se", "4i", 0.0696, 0, 0.3788], ["Se", "4i", 0.3164, 0, 0.9098]]}}, "notes_on_the_results": {"notes": ["Through its 4 Se, Ag shares edges with 2 Ag and 3 Pb, and corners with 2 Ag (Ag–Se–Ag 106°) and 8 Pb. Through its 6 Se, Pb1 shares edges with 4 Ag and 8 Pb, and corners with 2 Ag and 4 Pb (Pb–Se–Pb 166°). Through its 5 Se, Pb2 shares edges with 1 Ag and 7 Pb, and corners with 7 Ag and 2 Pb (Pb–Se–Pb 166°).", "No moments survive from a start with parallel spins.", "The band gap is indirect, from a point near k = (0.38, 0.13, −0.44) to a point near k = (0.89, 0, −0.49). The least direct gap lies at a point near k = (0.95, 0, −0.52). Here k is in the reciprocal axes of the conventional cell."], "on_the_method": {"known_error": "On compounds with a large volume per atom in our tests, it missed measured formation enthalpies by 0.06 eV per atom and volumes by 1.7% on average. Its competing phases and elements may have used any of our builds. Put on one zero, their energies agreed within 0.13 meV per atom in nine of ten, but about one magnetic run in fifty ended in another state."}}, "run_times": {"relaxation_and_ground_state": ["The learned potential PET-MAD, first guess at the structure, which DFT may not use (9 atoms): 16 s on 4 vCPUs (AMD EPYC).", "r²SCAN+rVV10 single point, 2 runs (9 atoms): 11 s (60 k-points) and 21 s (48 k-points, spin-polarised) on 4 vCPUs (Intel Xeon).", "r²SCAN+rVV10 single point, 2 runs (9 atoms): 14 s (192 k-points) and 15 s (200 k-points) on 16 vCPUs (Intel Xeon).", "r²SCAN+rVV10 relaxation (9 atoms, 81 k-points, 7 steps): 22 s on 16 vCPUs (Intel Xeon).", "r²SCAN+rVV10 single point with band energies, 3 runs (9 atoms, 108 k-points): from 6 s (bands at 81 k-points) to 15 s (bands at 170 k-points) on 16 vCPUs, summing to 31 s.", "r²SCAN+rVV10+SOC single point with band energies, 2 runs (9 atoms, 60 k-points): 21 s (bands at 13 k-points) and 23 s (with a search for the band edges over many further k-points) on 16 vCPUs (Intel Xeon).", "Together these used 37 vCPU-minutes."]}}